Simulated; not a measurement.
{"fragment": "C2", "formula": "C2", "face": "Al₃Ta(110)", "about": "Part of a network of reactions for the thermal atomic layer deposition of Al3Ta on itself. The slab was cut from the crystal at rev-vdW-DF2's lattice (a = 3.846, c = 8.550 Å), and is 8.1 Å thick, with its lowest 57% of atoms held and Al outermost. In rev-vdW-DF2 it had the lowest surface energy of 23 endings of 9 low-index faces that aren't polar, each in its smallest cell, at chemical potentials midway between those of the film's equilibria with its two neighbouring solids. In rev-vdW-DF2's tests of this slab with Cl, CO and an adatom, a finer k-mesh than the energies' moved an energy of adsorption by up to 0.01 eV (0.7%), a wider cell (where the site was the same) by 0.01 eV (0.6%), and more held layers by 0.04 eV (2.3%), where the percentages are of those energies' mean size.", "method": "Plane-wave PAW DFT. rev-vdW-DF2 made the structures and vibrations, from starts that learned potentials proposed, and r²SCAN+rVV10, optB88-vdW and RPBE are single points on those structures. optB88-vdW is close kin to rev-vdW-DF2, so their agreement shows little, and RPBE has no dispersion, so it binds large fragments too weakly. A star marks what is adsorbed. Each fragment is alone in its cell on a clean face, where a film that grows is crowded and rough. Energies are electronic, with no zero-point energy unless they say so. The slab is Al66Ta18, with its lowest 48 atoms held, in a cell of 1.40 nm² by 22.5 Å, with a dipole correction. Its k-mesh is 2×2 shifted for structures and 3×3 for energies, which are extrapolated from a Gaussian smearing of 0.2 eV. Each energy had a search for lower electronic states. rev-vdW-DF2's also tested for a magnet, and the other methods have spin only where it found one. Free molecules and solids were relaxed in rev-vdW-DF2 too, in cells and meshes of their own, and each method has one cutoff for them and the slab. Atoms count as bonded within 1.22 times the sum of their covalent radii plus 0.1 Å, and hollows of different stacking aren't told apart. Wavenumbers are with the slab held still, so by the reduced mass the stretch of a bond to one of its atoms is too low, by up to about half where that atom is much the lighter.", "search": "The learned potential PET-MAD relaxed 40 starts, which were made by docking it at random sites. It then tried 16 changes to the lowest. Another learned potential relaxed 48 more starts. DFT relaxed 3 of the proposed structures.", "known_errors": ["Against 9 binding energies of H, O and small molecules on Ru, Rh and Ir, derived from measurements, the mean absolute error was 0.33 eV (29% of the mean size) in rev-vdW-DF2, 0.49 (43%) in r²SCAN+rVV10, 0.33 (29%) in optB88-vdW and 0.29 (25%) in RPBE. In rev-vdW-DF2, all of them were too strong. RPBE's error is mostly that of NH₃ and two alkanes, which it binds too weakly or not at all. In rev-vdW-DF2, 7 differences between them of over 0.2 eV (0.61 on average) were 25% off, and 100% had the right sign. So rev-vdW-DF2 missed our pass mark (0.2 eV and 25%, with differences under 50% off and 85% right in sign). Trends between faces are barely tested. No measured case had a halogen, a precursor or a large ligand, or was on Mo or a compound.", "No measured case had B, Si, P, a bare cluster or a C–C scission, and the error in an energy of formation grows with each atom.", "A random 75 early fragments were searched again, about three times as hard and from another seed. In rev-vdW-DF2 that found a state over 0.1 eV lower (3% of a mean formation energy) in 6 of them, by at most 0.8 eV. The larger ones among them had had about 50 to 65 starts on PET-MAD, where later ones have 112."], "formation_energy_eV": {"reaction": "2 CH4(g) → C2* + 4 H2(g)", "rev-vdW-DF2": 3.96, "r²SCAN+rVV10": 4.46, "optB88-vdW": 3.9, "RPBE": 4.51, "range": "0.61 eV, 14% of their mean size (0.56 eV without RPBE)", "signs": "agree"}, "formation_energy_per_atom_eV": {"rev-vdW-DF2": 1.98, "r²SCAN+rVV10": 2.23, "optB88-vdW": 1.95, "RPBE": 2.26}, "in_rev-vdW-DF2": {"bonded": "C to 2 Al and 1 Ta (×2)", "bonds_to_the_slab_Å": {"C1–Al(s)": [2.05, 2.06], "C1–Ta(s)": [2.34], "C2–Al(s)": [2.05, 2.06], "C2–Ta(s)": [2.34]}, "own_bonds_Å": {"C1–C2": 1.39}, "bader_charge_e": -2.83, "bader_charges_e": {"C1": -1.41, "C2": -1.41}, "work_function_eV": {"clean": 4.01, "with_it": 4.31}, "d_band_centre_of_the_bonded_atoms_when_clean_eV": 0.47, "largest_move_of_a_slab_atom_Å": 0.19, "wavenumbers_cm-1": "315 353 363 366 456 1166", "poses_and_their_eV_above_it_on_the_structures_mesh": [["C to 2 Al; C to 2 Al and 1 Ta", 0.0], ["C to 2 Al and 1 Ta (×2)", 0.0], ["C to 2 Al and 1 Ta (×2)", 0.21]], "structure_Å": "C1 0.00 0.00 0.87; C2 -0.01 -1.38 0.87; Ta(s) -0.01 -0.69 -1.37; Al(s) -1.40 1.32 0.14; Al(s) 1.39 1.32 0.14; Al(s) 1.38 -2.71 0.14; Al(s) -1.40 -2.71 0.14"}, "run_times": ["a search for a fragment's poses with the learned potential PET-MAD (86 atoms): 276 s on 16 vCPUs (Intel Xeon).", "relaxations with a learned potential, and not DFT (86 atoms): 4 s on one shared H100.", "rev-vdW-DF2 relaxation of a slab, 4 runs (84 to 86 atoms): 35 to 56 s each on 16 vCPUs (AMD EPYC).", "rev-vdW-DF2 single point on a slab, with a search for lower electronic states, 4 runs (84 to 86 atoms): 15 to 593 s each on 16 vCPUs (AMD EPYC, Intel Xeon).", "r²SCAN+rVV10 single point on a slab, with a search for lower electronic states, 2 runs (84 to 86 atoms): 89 to 130 s each on 16 vCPUs (AMD EPYC).", "optB88-vdW single point on a slab, with a search for lower electronic states, 2 runs (84 to 86 atoms): 43 to 137 s each on 16 vCPUs (AMD EPYC, Intel Xeon).", "RPBE single point on a slab, with a search for lower electronic states, 2 runs (84 to 86 atoms): 25 to 28 s each on 16 vCPUs (AMD EPYC).", "rev-vdW-DF2 force constants of an adsorbate by finite differences in the DFT code (86 atoms): 162 s on 16 vCPUs (AMD EPYC)."]}